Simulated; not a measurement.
{"formula": "Li3Zn2SbO6", "space_group": "C2/m", "property": "elastic stiffness", "method": {"name": "r²SCAN, from the stresses under strains of about 1% with the atoms relaxed, at 0 K", "program": "dft", "known_error": "In our tests of r²SCAN on semiconductors and insulators without moments, the bulk modulus was typically 6% from the measured one (167 crystals), and the shear modulus 4%, mostly too high (57)."}, "notes": ["The constants are the independent ones, in Voigt's notation, with x along a and y in the plane of a and b.", "The first three moduli are a polycrystal's, as Hill's means of Reuss's and Voigt's bounds, and they give the sound speeds and the Debye temperature. The hydrostatic bulk modulus is a single crystal's, in the limit of zero pressure. The minimum conductivity is Cahill's estimate of what vibrations alone would carry in the same solid fully disordered, at high temperature, and isn't the crystal's.", "An elastically stable crystal can still have unstable vibrations.", "The values leave out spin–orbit coupling.", "The remaining notes are on the crystal's structure and ground state.", "The gap in r²SCAN is typically 20 to 30% too narrow, by our tests."], "caution": "Some of these results are doubtful; see the notes after them.", "structure": {"cell": {"a": 5.246, "b": 9.035, "c": 5.181, "beta": 110.21}, "sites": [["Li", "2a", 0, 0, 0], ["Li", "4g", 0, 0.329, 0], ["Zn", "4h", 0, 0.1664, 0.5], ["Sb", "2d", 0, 0.5, 0.5], ["O", "4i", 0.263, 0, 0.7284], ["O", "8j", 0.235, 0.3425, 0.7356]], "relaxed_in": "r²SCAN", "starting_structure": "a calculated one from the Materials Project"}, "values": {"bulk_modulus_GPa": 115, "shear_modulus_GPa": 60.7, "young_modulus_GPa": 155, "poisson_ratio": 0.28, "elastically_stable": true, "elastic_constants_GPa": {"C11": 262, "C12": 95.8, "C13": 40.9, "C22": 274, "C23": 36.6, "C33": 188, "C44": 40.9, "C55": 45.8, "C66": 82.9, "C15": 29.4, "C25": -25.0, "C35": 1.5, "C46": -26.7}, "density_g_per_cm3": 5.32, "hydrostatic_bulk_modulus_GPa": 112, "bulk_modulus_bounds_GPa": [112, 119], "shear_modulus_bounds_GPa": [50.8, 70.6], "universal_anisotropy_index": 2.0, "bulk_over_shear_modulus": 1.9, "young_moduli_along_x_y_z_GPa": [192, 207, 179], "linear_compressibilities_along_x_y_z_per_TPa": [2.39, 2.18, 4.39], "longitudinal_sound_speed_km_per_s": 6.07, "transverse_sound_speed_km_per_s": 3.38, "mean_sound_speed_km_per_s": 3.76, "debye_temperature_K": 527, "minimum_lattice_thermal_conductivity_W_per_m_K": 1.6}, "measured": ["The measured Debye temperature is about 515 K, from the low-temperature heat capacity, on a pressed powder (Zvereva et al., Physical Review B, 2015)."], "ground_state": {"method": "r²SCAN", "program": "dft", "energy_above_hull_meV_per_atom": 13, "magnetic_order": "none"}, "notes_on_the_results": {"notes": ["The crystal is so anisotropic that its polycrystal's shear modulus, and what follows from that, is only a rough guide."]}, "run_times": {"this_property": ["r²SCAN relaxation in a fixed cell for the elastic constants, 9 runs (12 atoms, 180 k-points): from 7 s (2 steps) to 16 s (4 steps) on 16 vCPUs (AMD EPYC), summing to 1.8 min."]}}